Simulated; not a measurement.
{"formula": "Ba(ClO4)2·3H2O", "space_group": "P6_3/m", "property": "lattice thermal conductivity", "of": {"temperature_K": 600}, "method": {"name": "the phonons' Boltzmann equation with three-phonon, four-phonon and isotope scattering, and wave-like tunnelling between branches, on forces from r²SCAN", "program": "The DFT code, phono3py 4.13 and FourPhonon 1.3, with our own scripts for the force constants", "known_error": "In our tests near 300 K, some in PBEsol, crystals that were too anharmonic for this method or had imaginary modes came out at 0.3 to 4 times the measured value."}, "notes": ["An element's sites are numbered in the order in which the structure lists them.", "Wavevectors q are in the reciprocal axes of the conventional cell.", "The remaining notes are on the crystal's structure and ground state.", "The gap in r²SCAN is typically 20 to 30% too narrow, by our tests."], "caution": "Some of these results are doubtful; see the notes after them.", "structure": {"cell": {"a": 7.257, "c": 9.651}, "sites": [["Ba", "2b", 0, 0, 0], ["H", "6h", 0.0427, 0.3108, 0.25], ["H", "6h", 0.3991, 0.2004, 0.25], ["Cl", "4f", "1/3", "2/3", 0.0329], ["O", "4f", "1/3", "2/3", 0.6167], ["O", "6h", 0.2541, 0.0831, 0.25], ["O", "12i", 0.1762, 0.718, 0.0833]], "relaxed_in": "r²SCAN", "starting_structure": "a measured one from the Crystallography Open Database"}, "values": {"conductivity_W_per_m_K": null}, "ground_state": {"method": "r²SCAN", "program": "dft", "energy_above_hull_meV_per_atom": 47, "magnetic_order": "none"}, "notes_on_the_results": {"notes": ["The conductivity isn't settled, since at 600 K the calculated widths of its phonons are on average 89.3% of their frequencies, counting none as over 100%, and we trust this perturbation theory only up to 8%. Without four-phonon scattering, whose calculated rates are unsure once they are so high, the mean width would be 23.8%. The fitted force constants give no imaginary phonon.", "The solution itself came to 2.78 W/(m K), as a mean over directions. That and the figures below may be far off, and count as no values. In our tests, crystals that were too anharmonic mostly came out at 0.4 to 0.9 times their measured conductivities, but CuI at 4 times. The force constants were fitted to the forces in 36 randomly displaced supercells, with Born charges found by perturbation theory with r²SCAN.", "By direction, the solution came to 3.45 W/(m K) in the plane of a and b, and 1.43 along c.", "The heat capacity is 2.90 MJ/(m³ K). In displacements as large as classical thermal motion's, the cubic forces are 23% of the harmonic ones. The strongest bonds set that figure, which says little of a loosely held atom. Over all the modes, most of which carry little heat, the phonons' widths are on average 89.3% of their frequencies, and would be 23.8% without four-phonon scattering. Four-phonon collisions make 86% of the scattering of those that carry the heat.", "Half of the heat is carried by phonons below 56 cm⁻¹, and nine tenths below 1098, in a spectrum that reaches 3767 and whose widest gap runs from 1651 to 3696. Half is carried by free paths of over 0.05 nm, in modes that hold 1.0% of the heat capacity. Half is carried by phonons that are faster than 2.1 km/s, and half by those that live longer than 0.03 ps. These medians follow whichever modes still carry the heat, so more scattering can raise them. Those figures are of the mean over directions. In the worst one, half of the heat is carried by modes that hold 0.16% of the heat capacity, and the carriers' velocities have a median component that way of 2.4 km/s, and their lifetimes a median of 0.05 ps. In the best, those are 1.00%, 1.1 km/s and 0.03 ps.", "By frequency, in steps of 200 cm⁻¹ from zero, the shares of the heat are 85, 0, 1, 3, 0 and 11%. By branch, counted from the lowest at each wavevector, the first 6 carry 1, 2, 2, 9, 43 and 2%, and the other 114 together 41%.", "These are the 8 modes with the largest shares of the heat on this mesh of 125 wavevectors, each with its number of equivalent wavevectors, its frequency, speed and lifetime, and their joint share: branch 5 at q = (0, 0, 1/5), ×2, 31 cm⁻¹, 4.2 km/s, 0.53 ps, 23.9%; branch 5 at q = (1/5, 0, 0), ×6, 41 cm⁻¹, 3.5 km/s, 0.04 ps, 5.4%; branch 5 at q = (0, 0, 2/5), ×2, 57 cm⁻¹, 3.3 km/s, 0.21 ps, 5.4%; branch 4 at q = (1/5, 0, 1/5), ×12, 31 cm⁻¹, 2.5 km/s, 0.03 ps, 4.2%; branch 5 at q = (1/5, 0, 1/5), ×12, 41 cm⁻¹, 2.6 km/s, 0.03 ps, 3.9%; branch 4 at q = (1/5, 1/5, 1/5), ×12, 40 cm⁻¹, 1.7 km/s, 0.03 ps, 1.3%; branch 5 at q = (1/5, 0, 2/5), ×12, 58 cm⁻¹, 2.7 km/s, 0.01 ps, 1.2%; branch 4 at q = (2/5, 0, 1/5), ×12, 42 cm⁻¹, 2.1 km/s, 0.02 ps, 1.2%. The modes nearest Γ also stand for the longer waves that the mesh misses, so their shares, and those of the lowest frequencies, depend on the mesh. The four-phonon rates are sampled at random, so the lifetime and share of a mode that is scattered mostly that way can be far off.", "It would be 6% higher without four-phonon scattering, the same with one isotope of each element, and the same by relaxation times. Tunnelling between modes gives 100% of it, or 2.8 W/(m K), which is left out of the shares of the heat above. In grains of 100 nm, whose walls scatter every phonon, it is 2.78 W/(m K), or 100% as much. That includes 2.8 W/(m K) of tunnelling, which was calculated again with the walls' scattering added to the modes' widths. Of the heat in those grains, tunnelling aside, half is carried below 56 cm⁻¹ and nine tenths below 1099, and the lowest three branches carry 5%. With tunnelling, the conductivity within such a grain is 3.45 W/(m K) along a, 3.45 along b and 1.43 along c. Tunnelling isn't calculated again for the mean values without four-phonon scattering and with one isotope of each element, but is held at 2.8 W/(m K).", "By the fitted force constants, the lowest optical mode at Γ is 10 cm⁻¹, moving the atoms mostly perpendicular to c, with 61% of its kinetic energy on Ba and 27% on O (21% on O3); and the lowest mode of the waves that double the cell, at A, is 15 cm⁻¹, moving the atoms mostly perpendicular to c, with 54% of its kinetic energy on Ba, 31% on O (19% on O3) and 13% on Cl. Under 40 cm⁻¹ the fit can be off by tens of cm⁻¹, and can hide a weak instability. A mode can be low because its atoms are heavy, so these shares needn't show which atom is held most loosely.", "At 600 K its phonons are strongly damped. Heat then also shifts their frequencies, which is left out, and can change the value by a third or more. The widths and the four-phonon share may be too high, and the conductivity too low, since the crystal has stiff bonds, with phonons up to 3767 cm⁻¹, and where such bonds swing, as in a molecular ion, this method can overstate four-phonon scattering. Hydrogen's zero-point motion is large, and its effect on the force constants is left out. In our test, r²SCAN gave LiH 1.5 times its measured conductivity, and NaH 3 times a pressed pellet's.", "In its harmonic spectrum, by frozen waves, a mode at Γ or on the zone's boundary is too soft, beside the calculation's noise, to be sure of its frequency or that it's real."]}, "run_times": {"this_property": ["Drawing of randomly displaced supercells: 3 s on 4 vCPUs (AMD EPYC).", "r²SCAN single point, 36 runs: from 7 s (120 atoms, 2 k-points) to 41 s (160 atoms, 4 k-points) on 16 vCPUs, summing to 9.1 min.", "r²SCAN single point, 4 runs (120 atoms, 1 k-point): 12 to 15 s each on 4 vCPUs (AMD EPYC), summing to 52 s.", "r²SCAN DFPT permittivity and Born charges with their ground state (40 atoms, 48 k-points, further k-points of its own for the field's response): 18 s on 16 vCPUs (AMD EPYC).", "phono3py and FourPhonon, phonon Boltzmann transport with three-phonon scattering and randomly sampled four-phonon processes, after a fit of force constants to given forces (40 atoms, 125 three-phonon q-points): 5.4 min on 16 vCPUs (AMD EPYC).", "Together these used 4.0 vCPU-hours."]}}